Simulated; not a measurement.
{"formula": "ScRhSn2", "space_group": "Cmcm", "property": "electric field gradients and quadrupole couplings", "method": {"name": "r²SCAN", "program": "dft", "known_error": "In our tests on 74 crystals, 83 quadrupole couplings of various elements lay typically 10% from the measured ones, and within 25% four times in five, though small ones can be far off."}, "notes": ["The gradients are for atoms at rest. Vzz is the tensor's principal value of largest size. A coupling is the size of eQVzz/h, for the isotope's tabulated quadrupole moment Q (Stone, IAEA, INDC(NDS)-0833, 2021).", "Spin–orbit coupling is left out, which can move the gradients at and beside Sn. In our tests it moved some heavy elements' by next to nothing, and Bi's in Bi₂Se₃ by over half.", "The remaining notes are on the crystal's structure and ground state.", "r²SCAN puts grey tin, the reference for Sn, about 0.1 eV per atom too far below white tin, the metal (against the real difference in Mehl et al., arXiv:2010.07168). So a metal's formation energy can be about 0.1 eV too high for each Sn atom, as our fit to measured intermetallics also finds, with a wide scatter. That changes its energy above the hull only where elemental Sn is a competing phase."], "caution": "Some of these results are doubtful; see the notes after them.", "structure": {"cell": {"a": 4.311, "b": 10.609, "c": 7.114}, "sites": [["Sc", "4c", 0, 0.0701, 0.25], ["Rh", "4c", 0, 0.8056, 0.25], ["Sn", "8f", 0, 0.3623, 0.0363]], "relaxed_in": "r²SCAN", "starting_structure": "a calculated one from the Alexandria database"}, "values": {"sites": {"Sc": {"Vzz_1e21_V_per_m2": -1.62, "asymmetry": 0.8, "Vzz_axis": "along b (towards a neighbouring Rh)", "isotope": "45Sc", "quadrupole_coupling_size_MHz": 8.63, "highest_NQR_line_MHz": 1.72}, "Rh": {"Vzz_1e21_V_per_m2": 3.38, "asymmetry": 0.93}, "Sn": {"Vzz_1e21_V_per_m2": 13.5, "asymmetry": 0.58}}}, "ground_state": {"method": "r²SCAN", "program": "dft", "energy_above_hull_meV_per_atom": 45, "magnetic_order": "none"}, "notes_on_the_results": {"notes": ["At Rh and Sn, a coarser mesh of k-points may change the gradient by up to a quarter, or by 0.04 × 10²¹ V/m² where it is small.", "Where the asymmetry is near 1, Vzz's sign and axis say little."]}, "run_times": {"this_property": ["r²SCAN single point with electric field gradients, 2 runs (8 atoms): 13 s (1,344 k-points) and 19 s (2,520 k-points) on 16 vCPUs (AMD EPYC)."]}}